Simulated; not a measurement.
{"formula": "Bi4Se5S", "space_group": "C2/m", "property": "Seebeck coefficient against doping and temperature", "of": {"carriers": "electrons"}, "method": {"name": "Boltzmann equation at a constant relaxation time, on HSE06's bands with spin–orbit coupling, as our own script fitted them to its levels and r²SCAN's", "program": "The DFT code and BoltzTraP2 26.3.1", "known_error": "In our tests on five undoped semimetals at 300 K, it had the wrong sign in two, and missed the measured coefficients by 8 to 79 μV/K, while it gave another, Fe₂VAl, a false gap of about 1 eV. In later tests with the DFT code on ScAs and WSi₂, whose bands overlap by over 1 eV, it had the right signs, and missed their small coefficients by up to 7 μV/K. In our tests on 16 doped crystals with gaps under 1 eV in r²SCAN, it missed 66 measured coefficients by 20 μV/K in the median, and nine in ten by under 70. Our checks add no k-points between the lines that a note describes, so a value can occasionally be off by several times what they show, above all where many bands cross near an edge, as in a supercell."}, "notes": ["The undoped values hang on the gap, and the coefficient above all on the assumption that electrons and holes have the same relaxation time.", "Each mass is that of one parabolic band with as many electrons and the same conductivity or Seebeck coefficient. Those are of the electrons alone, and count the undoped crystal's own among them.", "The values without an axis are for grains of all orientations side by side. In so low a symmetry the axes are the conductivity's principal ones, which are found anew at each doping and temperature.", "While one sign of carrier conducts, the coefficient depends on how the relaxation time changes with energy, and not on its length. The second set of values has scattering in proportion to the density of states, which in doped crystals missed measurements by more, nearly always falling short, and sometimes had the wrong sign.", "Doping only moves the Fermi level in the static crystal's bands, which is crude at 10²¹ per cm³. Phonon drag and polarons are left out, and whether the crystal can be so doped or so heated isn't calculated.", "The remaining notes are on the crystal's structure and ground state.", "Without spin–orbit coupling, the gap in r²SCAN+rVV10 of a compound of Pb, Bi or Po can be far wider than the real one, as it is in PbTe and Bi₂Te₃.", "With spin–orbit coupling a gap in r²SCAN+rVV10 is usually too narrow, so it needn't be nearer the real one than the gap without."], "caution": "Some of these results are doubtful; see the notes after them.", "values": {"net_doping_per_cm3": [1e+18, 1e+19, 1e+20, 1e+21], "seebeck_coefficient_microvolt_per_K": {"300 K": [-96, -129, -72, null], "600 K": [-96, -115, -121, null], "900 K": [-103, -109, -131, null]}, "seebeck_coefficient_with_scattering_by_density_of_states_microvolt_per_K": {"300 K": [-128, -76, -17, null], "600 K": [-96, -88, -46, null], "900 K": [-94, -91, -71, null]}, "seebeck_coefficient_by_axis_microvolt_per_K": {"best conducting": {"300 K": [-119, -134, -66, null], "600 K": [-119, -131, -114, null], "900 K": [-119, -122, -128, null]}, "second": {"300 K": [-70, -127, -89, null], "600 K": [-87, -113, -140, null], "900 K": [-112, -119, -146, null]}, "third": {"300 K": [-36, -97, -37, null], "600 K": [42, 10, -67, null], "900 K": [87, 74, -27, null]}}, "conductivity_over_relaxation_time_1e18_per_ohm_m_s": {"300 K": [0.72, 1.5, 12, null], "600 K": [3.5, 3.8, 11, null], "900 K": [8.1, 8.4, 13, null]}, "conductivity_over_relaxation_time_by_axis_1e18_per_ohm_m_s": {"best conducting": {"300 K": [1.3, 2.8, 22, null], "600 K": [6.1, 6.9, 20, null], "900 K": [14, 14, 23, null]}, "second": {"300 K": [0.66, 1.3, 12, null], "600 K": [3.5, 3.8, 12, null], "900 K": [8.9, 9.3, 15, null]}, "third": {"300 K": [0.22, 0.39, 1.5, null], "600 K": [0.8, 0.82, 1.5, null], "900 K": [1.6, 1.6, 1.7, null]}}, "undoped_seebeck_coefficient_microvolt_per_K": {"300 K": -80, "600 K": -93, "900 K": -102}, "undoped_seebeck_coefficient_with_scattering_by_density_of_states_microvolt_per_K": {"300 K": -135, "600 K": -97, "900 K": -94}, "undoped_seebeck_coefficient_by_axis_microvolt_per_K": {"best conducting": {"300 K": -107, "600 K": -117, "900 K": -118}, "second": {"300 K": -49, "600 K": -83, "900 K": -111}, "third": {"300 K": -16, "600 K": 45, "900 K": 88}}, "undoped_conductivity_over_relaxation_time_1e18_per_ohm_m_s": {"300 K": 0.68, "600 K": 3.4, "900 K": 8.1}, "undoped_conductivity_over_relaxation_time_by_axis_1e18_per_ohm_m_s": {"best conducting": {"300 K": 1.2, "600 K": 6.1, "900 K": 14}, "second": {"300 K": 0.63, "600 K": 3.4, "900 K": 8.9}, "third": {"300 K": 0.21, "600 K": 0.8, "900 K": 1.6}}, "undoped_carriers_of_each_sign_per_cm3": {"300 K": 3.9e+18, "600 K": 2.3e+19, "900 K": 6.2e+19}, "fermi_level_above_the_conduction_band_bottom_eV": {"300 K": [0.03, 0.07, 0.22, null], "600 K": [0.07, 0.09, 0.2, null], "900 K": [0.12, 0.12, 0.2, null]}, "conductivity_mass_in_electron_masses": {"300 K": [0.2, 0.21, 0.24, null], "600 K": [0.23, 0.23, 0.25, null], "900 K": [0.26, 0.26, 0.27, null]}, "seebeck_mass_in_electron_masses": {"300 K": [0.25, 0.27, 0.54, null], "600 K": [0.4, 0.41, 0.51, null], "900 K": [0.49, 0.49, 0.52, null]}, "highest_power_factor_over_relaxation_time_1e10_W_per_m_K2_s": {"300 K": 6.3, "600 K": 17, "900 K": 28}, "doping_at_that_power_factor_per_cm3": {"300 K": 1e+20, "600 K": 1e+20, "900 K": 2e+20}, "seebeck_coefficient_at_that_power_factor_microvolt_per_K": {"300 K": -66, "600 K": -106, "900 K": -109}, "with_a_coefficient_of_at_least_100_microvolt_per_K": {"highest_power_factor_over_relaxation_time_1e10_W_per_m_K2_s": {"300 K": 3.6}, "doping_at_that_power_factor_per_cm3": {"300 K": 3e+19}, "seebeck_coefficient_at_that_power_factor_microvolt_per_K": {"300 K": -100}}, "gap_of_these_bands_eV": 0.07}, "structure": {"cell": {"a": 18.18, "b": 4.14, "c": 8.152, "beta": 104.35}, "sites": [["Bi", "4i", 0.1759, 0, 0.591], ["Bi", "4i", 0.485, 0, 0.2377], ["Se", "2a", 0, 0, 0], ["Se", "4i", 0.3333, 0, 0.6702], ["Se", "4i", 0.3331, 0, 0.156], ["S", "2c", 0, 0, 0.5]], "relaxed_in": "r²SCAN+rVV10", "starting_structure": "a calculated one from the Alexandria database"}, "ground_state": {"method": "r²SCAN+rVV10", "program": "dft", "energy_above_hull_meV_per_atom": 87, "magnetic_order": "none"}, "notes_on_the_results": {"notes": ["The bands are r²SCAN's, corrected by a fit to HSE06's own levels at 36 k-points. Near the edges the fit misses a point that is left out of it by about 8 meV, on average.", "The bands have a gap of 0.07 eV, against an overlap of 0.07 eV in r²SCAN with spin–orbit coupling. A narrow gap or an overlap can change much with the method, and these results with it. HSE06 was made self-consistent on a thin k-mesh, which can widen a narrow gap by about 0.05 eV.", "Within 0.3 eV of their bottom, the conduction bands have minima at the zone-boundary point k = (1, 0, 0) (one valley) and at the zone-boundary point k = (0.5, 0.5, 0) (2 valleys, 0.21 eV higher). Here k is in the reciprocal axes of the conventional cell. Valleys with a barrier of under 15 meV between them count as one. Where two bands cross, the interpolation can make the crossing look like a valley.", "The sums count the calculated bands' states within 1.2 eV of the band edges, with BoltzTraP2's limit on the Fermi function's argument (fd._FD_XMAX) set to 60. For the second set, our script finds the mean squared velocity at each energy in bins of 0.005 meV, on up to eight randomly shifted k-meshes.", "BoltzTraP2 interpolated the bands from 1,182 k-points that symmetry leaves distinct, and misses further points near the edges by about 1 meV. The crystal's lattice planes lie up to 8.8 Å apart, so each k-point near a band edge was put on a line of 12 across the zone, at right angles to those planes. As a check, the sums were repeated with lines of half as many, and with a Fourier series that is smoother from one line to the next, and on a coarser mesh of the interpolated bands, each time with other random shifts. That changes the given tables of Seebeck coefficients and conductivities by 1% or less, with a coefficient's size taken as at least 86 μV/K and at most 500.", "The undoped crystal's own electrons and holes change the coefficient by 10 μV/K or more up to 10¹⁹ per cm³ at 300 K, up to 10¹⁹ at 600 K and up to 10²⁰ at 900 K, and the second set's often at heavier doping and lower temperature too. Those values hang on the gap, and on giving electrons and holes the same relaxation time.", "A null Seebeck coefficient at one doping is where the Fermi level would lie over 0.5 eV beyond the gap, which wasn't calculated.", "The highest power factor is sought among the dopings of 10¹⁷ to 10²¹ per cm³ that give the coefficient the carriers' own sign, and leave the Fermi level within 0.5 eV of the gap. At 300 K its coefficient is under 100 μV/K in size, so the carriers' own conduction of heat would leave a poor thermoelectric."]}, "run_times": {"this_property": ["r²SCAN single point, 2 runs (10 atoms): 11 s (36 k-points) and 20 s (135 k-points) on 4 vCPUs (AMD EPYC).", "r²SCAN single point with band energies, 2 runs (10 atoms, 96 k-points): 12 s (bands at 48 k-points) and 16 s (bands at 158 k-points) on 16 vCPUs (AMD EPYC).", "r²SCAN single point with band energies, 2 runs (10 atoms, 96 k-points): 22 s (bands at 15 k-points) and 24 s (bands at 30 k-points) on 4 vCPUs (AMD EPYC).", "r²SCAN+SOC single point with band energies, 10 runs (10 atoms, 80 k-points): from 13 s (bands at 6 k-points) to 84 s (bands at 78 k-points) on 16 vCPUs, summing to 6.7 min.", "Gaussian-process model of a hybrid's correction to the bands, 3 runs: 3 to 4 s each on 4 vCPUs, summing to 11 s.", "HSE06+SOC single point with band energies, 2 runs (10 atoms, 15 k-points, light settings): 68 s (bands at 12 k-points) and 2.1 min (bands at 18 k-points) on 16 vCPUs (AMD EPYC).", "r²SCAN+SOC single point with band energies, 7 runs (10 atoms, 80 k-points): from 46 s (bands at 101 k-points) to 1.9 min (bands at 100 k-points) on 16 vCPUs (Intel Xeon), summing to 9.8 min.", "BoltzTraP2, band interpolation and Boltzmann transport, 4 runs (10 atoms, 8 bands): from 29 s to 84 s (both of those: 1,182 irreducible k-points) on 4 vCPUs (AMD EPYC), summing to 4.2 min.", "BoltzTraP2, band interpolation and search for valleys (10 atoms, 8 bands, 483 irreducible k-points): 18 s on 4 vCPUs (AMD EPYC).", "Together these used 5.8 vCPU-hours."]}}